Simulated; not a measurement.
{"material": "amorphous Mo₅₉Ta₂₉Ni₁₂", "nominal_atomic_percent": {"Mo": 59.0, "Ni": 12.0, "Ta": 29.0}, "how_its_cells_were_made": "The learned potential PET-MAD-S 1.6 cooled 6 melts of about 100 atoms (starting temperature 2200 to 2600 K) at 18 to 21 K/ps, with its pressure corrected to DFT's, to 45% of their starting temperature, and then to 300 K in a few ps. VASP, in r²SCAN at one k-point, without spin, then relaxed each glass's atoms and volume at 0 K. So fast a quench leaves more disorder than a real glass has, and the composition may really crystallise or unmix.", "cell": "Number 5 of 6. One cell's values scatter about the glass's.", "atoms_in_the_cell": {"Mo": 58, "Ni": 12, "Ta": 28}, "structure": {"method": "A learned potential's quench, relaxed in r²SCAN by VASP.", "cubic_cell_side_angstrom": 11.634, "positions_angstrom": {"Mo": [[8.98, 3.5, 8.51], [2.34, 1.38, 1.91], [5.41, 5.39, 4.82], [10.9, 1.48, 7.81], [1.78, 3.24, 7.96], [8.7, 6.2, 0.96], [4.73, 0.97, 10.19], [6.13, 9.21, 7.25], [7.15, 2.52, 1.92], [8.05, 1.59, 6.17], [0.6, 8.4, 3.47], [3.15, 5.56, 11.5], [11.1, 10.45, 7.99], [1.58, 5.34, 9.5], [5.1, 5.55, 9.8], [11.59, 7.56, 8.2], [3.19, 10.19, 2.15], [0.29, 2.37, 3.6], [8.93, 3.66, 11.32], [6.56, 3.26, 9.87], [9.22, 5.88, 7.51], [7.07, 4.09, 6.99], [11.37, 4.58, 7.54], [2.89, 11.44, 11.5], [1.53, 8.52, 6.44], [9.26, 7.74, 3.6], [4.39, 10.26, 9.36], [7.65, 5.92, 9.85], [8.08, 10.53, 4.65], [5.61, 10.42, 3.3], [5.09, 0.71, 1.68], [4.09, 7.18, 6.11], [10.22, 6.14, 9.99], [7.56, 8.77, 2.06], [3.12, 3.64, 5.21], [6.88, 5.82, 2.8], [4.92, 3.17, 3.14], [9.2, 10.54, 0.33], [11.3, 5.71, 2.94], [5.48, 2.53, 5.67], [9.26, 4.07, 2.43], [10.01, 10.2, 2.8], [10.87, 9.59, 5.34], [6.99, 10.55, 9.84], [1.72, 9.77, 9.38], [11.34, 2.81, 1.23], [8.5, 8.4, 8.82], [6.59, 4.57, 0.61], [5.82, 9.95, 0.46], [7.07, 0.99, 11.37], [1.19, 1.93, 5.86], [1.94, 5.9, 6.89], [1.59, 11.14, 6.55], [3.46, 8.63, 11.38], [6.41, 1.31, 8.26], [10.46, 0.52, 5.43], [1.85, 0.82, 9.09], [8.99, 1.06, 9.57]], "Ni": [[3.75, 3.21, 9.57], [11.28, 0.41, 1.78], [7.46, 3.39, 4.33], [4.27, 5.43, 2.14], [0.79, 4.45, 4.96], [7.63, 11.46, 2.06], [9.34, 1.41, 0.71], [6.52, 1.04, 3.93], [3.6, 9.79, 7.19], [5.94, 8.18, 9.71], [8.13, 8.33, 11.19], [1.08, 7.54, 10.78]], "Ta": [[0.09, 5.24, 0.34], [0.84, 9.89, 0.85], [5.89, 7.1, 0.3], [3.35, 7.54, 8.91], [3.4, 9.42, 4.68], [2.39, 6.42, 4.25], [3.57, 0.82, 4.28], [1.88, 2.79, 11.21], [4.31, 4.55, 7.47], [9.14, 1.43, 3.4], [1.95, 7.17, 1.59], [8.52, 10.9, 7.49], [1.01, 11.11, 3.84], [5.72, 11.34, 6.04], [10.55, 7.94, 1.03], [8.83, 8.27, 6.29], [11.18, 3.18, 9.94], [10.03, 3.43, 5.46], [4.41, 3.07, 0.5], [2.1, 4.13, 2.33], [8.25, 5.72, 5.06], [11.51, 0.38, 10.79], [6.46, 6.71, 7.43], [6.46, 8.16, 4.72], [4.64, 7.79, 2.67], [10.68, 9.2, 10.22], [11.15, 6.62, 5.48], [3.72, 1.36, 7.35]]}}, "density": {"method": "The volume that VASP's r²SCAN gave after the learned potential's quench.", "known_error": "Against 31 measured amorphous metals it was 3% high on average, and its root-mean-square error in a change was 9%.", "g_per_cm3": 12.0}, "resistivity": {"method": "Calculated by the Kubo–Greenwood formula, in r²SCAN without spin, by our plane-wave PAW DFT code, at 500 eV on a shifted 3×3×3 mesh. The formula's delta function is broadened to a half-width of 0.1 eV at 1/e of its height. The conductivity is averaged over the axes. The structure is VASP's relaxed one, with no thermal motion, so the temperature enters only by the Fermi function. Spin–orbit coupling, localisation beyond the cell, and a real sample's impurities, voids and surfaces are left out.", "known_error": "It narrowly missed our bar on 93 measured amorphous metals with under 40% of Mn, Fe and Co. It was about 10% low on average, and the root-mean-square error of the logarithm was 26% (32% among films), against 53% for one constant. By a split made afterwards, the 71 that are based on transition metals give 21% against 28%, with 83% of clearly different pairs in the right order, where our bar is 85%. All ten that measure over 300 µΩ cm came out at 0.4 to 0.7 of that. Only one of the 93 held nitrogen, and none was a boride or phosphide of an early transition metal.", "cautions": ["Some of these results are doubtful; see the notes after them."], "at_300_k_microohm_cm": 108.0, "at_other_broadenings_microohm_cm": {"0.05 eV": 113.0, "0.2 eV": 110.0, "0.4 eV": 113.0}, "notes_on_the_results": {"cautions": ["In this cell, the program found no broadening at which the conductivity is level at 300 K.", "Among the checked alloys that were calculated at 100 to 200 µΩ cm, one constant did as well as this method (22%), so a small difference from another such alloy may not be real."]}}, "density_of_states": {"method": "Our sums over the same levels, in r²SCAN without spin, by our plane-wave PAW DFT code, each broadened by exp(−x²/s²) with s = 0.15 eV, and counting both spins.", "known_error": "It wasn't checked against measurements. A measured Sommerfeld coefficient is larger than the bare one, by the electrons' coupling to vibrations and spins.", "at_the_fermi_level_per_ev_and_atom": 0.88}, "run_times": ["r²SCAN ground state and Kubo–Greenwood sums in our DFT code (98 atoms): 368 s on 16 vCPUs (AMD EPYC)."]}